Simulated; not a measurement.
{"material": "amorphous La₀.₆Ga₀.₄O₁.₅ on GaN", "family": "amorphous insulators on GaN and silicon carbide", "design": {"channel": "GaN", "host": "La", "guest": "Ga", "share": 0.4, "nitrogen": 0}, "what": "one periodic stack of amorphous La₀.₆Ga₀.₄O₁.₅ and GaN(0001), with two interfaces", "formula": "Ga137La25H18N120O72", "method": "Quenched from the melt with the learned potential PET-MAD, and partly relaxed in r²SCAN with the channel's inner planes held. The barriers use this stack's line-up, HSE06 edges for the channel, and dielectric-dependent PBE0 edges for the vibrating glass. The channel is two mirrored halves, whose backs are capped with hydrogen and face each other across a gap.", "check_against_measurements": {"summary": "Barriers for holes were compared with 18 photoemission values from three groups, mostly of simple oxides on GaN. A change of insulator within one group's values was 0.63 eV off, against 1.03 eV for predicting no change, but among the metal oxides alone it was hardly better than predicting no change. Barriers for electrons failed the same check (1.6 eV off, no better than no change), and oxynitrides, the interface's own dipole and the other properties are unchecked.", "properties": {"barrier for holes": {"bar": "missed, with an error in a change of 0.63 eV, where 0.5 was allowed and predicting no change gives 1.03", "least_change_taken_as_resolved": "0.65 eV"}}, "failed": {"barrier for electrons": "an error in a change of 1.63 eV, against a bar of 0.50 and 1.60 for predicting no change"}}, "known_limit": "Against 12 measured cases on GaN and SiC, ten of this method's conduction edges were within about 0.8 eV, as often high as low. MgO's was about 3 eV too low, and that of an oxide of Al and Ti 1.5 eV too high. So a change in the barrier for electrons between insulators was no better than predicting none.", "caveats": ["By our own rule, a cell is partly crystallised if its cations' strongest Bragg peak is over half a perfect crystal's. Glassy ones have 0.15 to 0.4 of it, and some lie between.", "The hybrid's gaps of these glasses can miss those of real films by about 2 eV either way. Silica's is 9.9 eV against a measured 8.9 (Afanas'ev and Stesmans, 2000), and MgO's barriers on GaN are 2.3 eV for holes and 0.1 for electrons, against a measured 1.2 and 2.8 (Supardan and colleagues, 2019)."], "against_photoemission": "This very pair wasn't compared. In the check's La₂O₃ on GaN, the barrier for holes is 0.97 eV below one group's measured value. This design may miss by another amount.", "quench_ps": 13.8, "partly_crystallised": false, "strongest_bragg_peak_of_the_cations": 0.277, "barriers_ev": {"electrons": 1.972, "holes": 0.234}, "r2scan_gap_at_one_k_point_ev": 1.7, "largest_force_left_ev_angstrom": 0.147, "structure_from_learned_potential": {"lattice_angstrom": [[9.567, 5.524, 0.0], [-9.567, 5.524, 0.0], [0.0, 0.0, 47.958]], "sites_fractional": [["Ga", 0.0034, 0.5012, 0.5855], ["Ga", 0.1693, 0.8353, 0.5833], ["Ga", 0.0034, 0.0022, 0.5865], ["Ga", 0.1683, 0.3336, 0.5834], ["Ga", 0.335, 0.6673, 0.5839], ["Ga", 0.3319, 0.1626, 0.5847], ["Ga", 0.5039, 0.504, 0.5831], ["Ga", 0.6703, 0.8373, 0.5843], ["Ga", 0.5045, 0.0005, 0.5862], ["Ga", 0.6685, 0.3321, 0.578], ["Ga", 0.8367, 0.6689, 0.5834], ["Ga", 0.8389, 0.1685, 0.5913], ["N", 0.1679, 0.6663, 0.5712], ["N", 0.3385, 0.0011, 0.5715], ["N", 0.1667, 0.1653, 0.5712], ["N", 0.3363, 0.5009, 0.5707], ["N", 0.5036, 0.8343, 0.5713], ["N", 0.5014, 0.3341, 0.5716], ["N", 0.6703, 0.6692, 0.5713], ["N", 0.8365, 0.0044, 0.5731], ["N", 0.6731, 0.1673, 0.5728], ["N", 0.8355, 0.501, 0.5715], ["N", 0.0017, 0.8356, 0.571], ["N", 0.9997, 0.3335, 0.5728], ["Ga", 0.1669, 0.6664, 0.5306], ["Ga", 0.3344, 0.0001, 0.5309], ["Ga", 0.1659, 0.1658, 0.5308], ["Ga", 0.3331, 0.5002, 0.5303], ["Ga", 0.5005, 0.8334, 0.5308], ["Ga", 0.4984, 0.3331, 0.53], ["Ga", 0.6672, 0.6676, 0.5304], ["Ga", 0.8345, 0.0016, 0.5319], ["Ga", 0.6681, 0.1641, 0.531], ["Ga", 0.8355, 0.5017, 0.53], ["Ga", 0.0007, 0.8348, 0.5306], ["Ga", 0.9988, 0.3324, 0.5317], ["N", 0.0, 0.5, 0.5175], ["N", 0.1667, 0.8333, 0.5175], ["N", 0.0, 0.0, 0.5175], ["N", 0.1667, 0.3333, 0.5175], ["N", 0.3333, 0.6667, 0.5175], ["N", 0.3333, 0.1667, 0.5175], ["N", 0.5, 0.5, 0.5175], ["N", 0.6667, 0.8333, 0.5175], ["N", 0.5, 0.0, 0.5175], ["N", 0.6667, 0.3333, 0.5175], ["N", 0.8333, 0.6667, 0.5175], ["N", 0.8333, 0.1667, 0.5175], ["Ga", 0.0, 0.5, 0.4767], ["Ga", 0.1667, 0.8333, 0.4767], ["Ga", 0.0, 0.0, 0.4767], ["Ga", 0.1667, 0.3333, 0.4767], ["Ga", 0.3333, 0.6667, 0.4767], ["Ga", 0.3333, 0.1667, 0.4767], ["Ga", 0.5, 0.5, 0.4767], ["Ga", 0.6667, 0.8333, 0.4767], ["Ga", 0.5, 0.0, 0.4767], ["Ga", 0.6667, 0.3333, 0.4767], ["Ga", 0.8333, 0.6667, 0.4767], ["Ga", 0.8333, 0.1667, 0.4767], ["N", 0.1667, 0.6667, 0.4634], ["N", 0.3333, 1.0, 0.4634], ["N", 0.1667, 0.1667, 0.4634], ["N", 0.3333, 0.5, 0.4634], ["N", 0.5, 0.8333, 0.4634], ["N", 0.5, 0.3333, 0.4634], ["N", 0.6667, 0.6667, 0.4634], ["N", 0.8333, 1.0, 0.4634], ["N", 0.6667, 0.1667, 0.4634], ["N", 0.8333, 0.5, 0.4634], ["N", 0.0, 0.8333, 0.4634], ["N", 1.0, 0.3333, 0.4634], ["Ga", 0.1667, 0.6667, 0.4226], ["Ga", 0.3333, 1.0, 0.4226], ["Ga", 0.1667, 0.1667, 0.4226], ["Ga", 0.3333, 0.5, 0.4226], ["Ga", 0.5, 0.8333, 0.4226], ["Ga", 0.5, 0.3333, 0.4226], ["Ga", 0.6667, 0.6667, 0.4226], ["Ga", 0.8333, 1.0, 0.4226], ["Ga", 0.6667, 0.1667, 0.4226], ["Ga", 0.8333, 0.5, 0.4226], ["Ga", 0.0, 0.8333, 0.4226], ["Ga", 1.0, 0.3333, 0.4226], ["N", 0.0, 0.5, 0.4092], ["N", 0.1667, 0.8333, 0.4092], ["N", 0.0, 0.0, 0.4092], ["N", 0.1667, 0.3333, 0.4092], ["N", 0.3333, 0.6667, 0.4092], ["N", 0.3333, 0.1667, 0.4092], ["N", 0.5, 0.5, 0.4092], ["N", 0.6667, 0.8333, 0.4092], ["N", 0.5, 0.0, 0.4092], ["N", 0.6667, 0.3333, 0.4092], ["N", 0.8333, 0.6667, 0.4092], ["N", 0.8333, 0.1667, 0.4092], ["Ga", 0.0, 0.5, 0.3684], ["Ga", 0.1667, 0.8333, 0.3684], ["Ga", 0.0, 0.0, 0.3684], ["Ga", 0.1667, 0.3333, 0.3684], ["Ga", 0.3333, 0.6667, 0.3684], ["Ga", 0.3333, 0.1667, 0.3684], ["Ga", 0.5, 0.5, 0.3684], ["Ga", 0.6667, 0.8333, 0.3684], ["Ga", 0.5, 0.0, 0.3684], ["Ga", 0.6667, 0.3333, 0.3684], ["Ga", 0.8333, 0.6667, 0.3684], ["Ga", 0.8333, 0.1667, 0.3684], ["N", 0.1667, 0.6667, 0.3551], ["N", 0.3333, 1.0, 0.3551], ["N", 0.1667, 0.1667, 0.3551], ["N", 0.3333, 0.5, 0.3551], ["N", 0.5, 0.8333, 0.3551], ["N", 0.5, 0.3333, 0.3551], ["N", 0.6667, 0.6667, 0.3551], ["N", 0.8333, 1.0, 0.3551], ["N", 0.6667, 0.1667, 0.3551], ["N", 0.8333, 0.5, 0.3551], ["N", 0.0, 0.8333, 0.3551], ["N", 1.0, 0.3333, 0.3551], ["H", 0.3333, 1.0, 0.3338], ["H", 0.1667, 0.1667, 0.3338], ["H", 0.3333, 0.5, 0.3338], ["H", 0.5, 0.8333, 0.3338], ["H", 0.6667, 0.6667, 0.3338], ["H", 0.6667, 0.1667, 0.3338], ["H", 0.8333, 0.5, 0.3338], ["H", 0.0, 0.8333, 0.3338], ["H", 1.0, 0.3333, 0.3338], ["Ga", 0.9959, 0.4937, 0.9996], ["Ga", 0.1624, 0.8266, 0.9996], ["Ga", 0.0011, 0.0022, 0.0007], ["Ga", 0.1696, 0.3328, 0.0086], ["Ga", 0.326, 0.6646, 0.9991], ["Ga", 0.3337, 0.1633, 0.9964], ["Ga", 0.5015, 0.5039, 0.9961], ["Ga", 0.6573, 0.827, 0.9996], ["Ga", 0.4987, 0.9987, 0.9974], ["Ga", 0.6676, 0.3377, 0.0074], ["Ga", 0.8341, 0.6708, 0.9968], ["Ga", 0.8324, 0.1662, 0.0088], ["N", 0.1593, 0.6598, 0.014], ["N", 0.3323, 0.9983, 0.0119], ["N", 0.1718, 0.1666, 0.0139], ["N", 0.3359, 0.5012, 0.0132], ["N", 0.4939, 0.8323, 0.0131], ["N", 0.4971, 0.3331, 0.0116], ["N", 0.6654, 0.6646, 0.0125], ["N", 0.8291, 0.9971, 0.0136], ["N", 0.6656, 0.1681, 0.014], ["N", 0.8345, 0.5038, 0.0134], ["N", 0.9982, 0.8344, 0.013], ["N", 0.001, 0.3308, 0.0154], ["Ga", 0.1666, 0.6667, 0.0541], ["Ga", 0.333, 0.9994, 0.053], ["Ga", 0.1677, 0.1643, 0.0551], ["Ga", 0.337, 0.5036, 0.0546], ["Ga", 0.4991, 0.8333, 0.0536], ["Ga", 0.4966, 0.3335, 0.0539], ["Ga", 0.667, 0.666, 0.0532], ["Ga", 0.8326, 0.9965, 0.0551], ["Ga", 0.6638, 0.1649, 0.0559], ["Ga", 0.8357, 0.5035, 0.0546], ["Ga", 0.9997, 0.8323, 0.0537], ["Ga", 0.0007, 0.3353, 0.0566], ["N", 0.0, 0.5, 0.0675], ["N", 0.1667, 0.8333, 0.0675], ["N", 0.0, 0.0, 0.0675], ["N", 0.1667, 0.3333, 0.0675], ["N", 0.3333, 0.6667, 0.0675], ["N", 0.3333, 0.1667, 0.0675], ["N", 0.5, 0.5, 0.0675], ["N", 0.6667, 0.8333, 0.0675], ["N", 0.5, 0.0, 0.0675], ["N", 0.6667, 0.3333, 0.0675], ["N", 0.8333, 0.6667, 0.0675], ["N", 0.8333, 0.1667, 0.0675], ["Ga", 0.0, 0.5, 0.1083], ["Ga", 0.1667, 0.8333, 0.1083], ["Ga", 0.0, 0.0, 0.1083], ["Ga", 0.1667, 0.3333, 0.1083], ["Ga", 0.3333, 0.6667, 0.1083], ["Ga", 0.3333, 0.1667, 0.1083], ["Ga", 0.5, 0.5, 0.1083], ["Ga", 0.6667, 0.8333, 0.1083], ["Ga", 0.5, 0.0, 0.1083], ["Ga", 0.6667, 0.3333, 0.1083], ["Ga", 0.8333, 0.6667, 0.1083], ["Ga", 0.8333, 0.1667, 0.1083], ["N", 0.1667, 0.6667, 0.1217], ["N", 0.3333, 1.0, 0.1217], ["N", 0.1667, 0.1667, 0.1217], ["N", 0.3333, 0.5, 0.1217], ["N", 0.5, 0.8333, 0.1217], ["N", 0.5, 0.3333, 0.1217], ["N", 0.6667, 0.6667, 0.1217], ["N", 0.8333, 1.0, 0.1217], ["N", 0.6667, 0.1667, 0.1217], ["N", 0.8333, 0.5, 0.1217], ["N", 0.0, 0.8333, 0.1217], ["N", 1.0, 0.3333, 0.1217], ["Ga", 0.1667, 0.6667, 0.1625], ["Ga", 0.3333, 1.0, 0.1625], ["Ga", 0.1667, 0.1667, 0.1625], ["Ga", 0.3333, 0.5, 0.1625], ["Ga", 0.5, 0.8333, 0.1625], ["Ga", 0.5, 0.3333, 0.1625], ["Ga", 0.6667, 0.6667, 0.1625], ["Ga", 0.8333, 1.0, 0.1625], ["Ga", 0.6667, 0.1667, 0.1625], ["Ga", 0.8333, 0.5, 0.1625], ["Ga", 0.0, 0.8333, 0.1625], ["Ga", 1.0, 0.3333, 0.1625], ["N", 0.0, 0.5, 0.1758], ["N", 0.1667, 0.8333, 0.1758], ["N", 0.0, 0.0, 0.1758], ["N", 0.1667, 0.3333, 0.1758], ["N", 0.3333, 0.6667, 0.1758], ["N", 0.3333, 0.1667, 0.1758], ["N", 0.5, 0.5, 0.1758], ["N", 0.6667, 0.8333, 0.1758], ["N", 0.5, 0.0, 0.1758], ["N", 0.6667, 0.3333, 0.1758], ["N", 0.8333, 0.6667, 0.1758], ["N", 0.8333, 0.1667, 0.1758], ["Ga", 0.0, 0.5, 0.2166], ["Ga", 0.1667, 0.8333, 0.2166], ["Ga", 0.0, 0.0, 0.2166], ["Ga", 0.1667, 0.3333, 0.2166], ["Ga", 0.3333, 0.6667, 0.2166], ["Ga", 0.3333, 0.1667, 0.2166], ["Ga", 0.5, 0.5, 0.2166], ["Ga", 0.6667, 0.8333, 0.2166], ["Ga", 0.5, 0.0, 0.2166], ["Ga", 0.6667, 0.3333, 0.2166], ["Ga", 0.8333, 0.6667, 0.2166], ["Ga", 0.8333, 0.1667, 0.2166], ["N", 0.1667, 0.6667, 0.23], ["N", 0.3333, 1.0, 0.23], ["N", 0.1667, 0.1667, 0.23], ["N", 0.3333, 0.5, 0.23], ["N", 0.5, 0.8333, 0.23], ["N", 0.5, 0.3333, 0.23], ["N", 0.6667, 0.6667, 0.23], ["N", 0.8333, 1.0, 0.23], ["N", 0.6667, 0.1667, 0.23], ["N", 0.8333, 0.5, 0.23], ["N", 0.0, 0.8333, 0.23], ["N", 1.0, 0.3333, 0.23], ["H", 0.3333, 1.0, 0.2512], ["H", 0.1667, 0.1667, 0.2512], ["H", 0.3333, 0.5, 0.2512], ["H", 0.5, 0.8333, 0.2512], ["H", 0.6667, 0.6667, 0.2512], ["H", 0.6667, 0.1667, 0.2512], ["H", 0.8333, 0.5, 0.2512], ["H", 0.0, 0.8333, 0.2512], ["H", 1.0, 0.3333, 0.2512], ["La", 0.8198, 0.0186, 0.9381], ["La", 0.6908, 0.6311, 0.8098], ["O", 0.8452, 0.3995, 0.7392], ["O", 0.1705, 0.4976, 0.695], ["La", 0.9232, 0.6441, 0.8584], ["O", 0.1894, 0.3419, 0.6215], ["O", 0.1619, 0.8274, 0.6214], ["O", 0.1536, 0.7731, 0.8721], ["La", 0.4569, 0.7962, 0.9294], ["La", 0.0487, 0.3659, 0.6547], ["La", 0.504, 0.1593, 0.9253], ["O", 0.5006, 0.3823, 0.9076], ["La", 0.9657, 0.9658, 0.7495], ["Ga", 0.5469, 0.1239, 0.8351], ["Ga", 0.498, 0.514, 0.7588], ["O", 0.9604, 0.1116, 0.8584], ["O", 0.3794, 0.3887, 0.7322], ["O", 0.6929, 0.088, 0.9078], ["La", 0.3502, 0.8646, 0.6512], ["O", 0.0499, 0.7316, 0.6733], ["O", 0.1918, 0.1045, 0.8239], ["O", 0.332, 0.9405, 0.9166], ["O", 0.0992, 0.8871, 0.7806], ["O", 0.1611, 0.6128, 0.7444], ["Ga", 0.2556, 0.0241, 0.7975], ["O", 0.2293, 0.1719, 0.8999], ["O", 0.441, 0.1017, 0.8675], ["O", 0.2978, 0.642, 0.962], ["O", 0.5165, 0.9932, 0.6235], ["O", 0.7685, 0.9676, 0.7251], ["La", 0.202, 0.3312, 0.802], ["O", 0.4438, 0.8328, 0.8754], ["Ga", 0.8999, 0.7092, 0.6946], ["O", 0.5332, 0.6577, 0.733], ["O", 0.6516, 0.4964, 0.766], ["O", 0.9973, 0.5158, 0.624], ["O", 0.8589, 0.1789, 0.6288], ["O", 0.2824, 0.6915, 0.8143], ["O", 0.4099, 0.9985, 0.8083], ["Ga", 0.516, 0.1134, 0.6938], ["O", 0.2918, 0.4099, 0.8485], ["La", 0.5179, 0.495, 0.6934], ["Ga", 0.0518, 0.1276, 0.8907], ["Ga", 0.4303, 0.8362, 0.7988], ["O", 0.4758, 0.8469, 0.7611], ["O", 0.9392, 0.9513, 0.9077], ["O", 0.3484, 0.6718, 0.6223], ["La", 0.0068, 0.6512, 0.7662], ["O", 0.3494, 0.1702, 0.7713], ["O", 0.6511, 0.8332, 0.9621], ["La", 0.1293, 0.9639, 0.934], ["La", 0.5942, 0.2578, 0.7691], ["O", 0.05, 0.3986, 0.7853], ["O", 0.7385, 0.8441, 0.7771], ["Ga", 0.6292, 0.8407, 0.7472], ["O", 0.5981, 0.8859, 0.8195], ["O", 0.1214, 0.2181, 0.7561], ["O", 0.5472, 0.2556, 0.7189], ["Ga", 0.2687, 0.2037, 0.7403], ["La", 0.0407, 0.3617, 0.7337], ["Ga", 0.7485, 0.0026, 0.7964], ["La", 0.8704, 0.3445, 0.8132], ["O", 0.9387, 0.0849, 0.8018], ["O", 0.6597, 0.5509, 0.8547], ["O", 0.3299, 0.1753, 0.6224], ["O", 0.1415, 0.7986, 0.9621], ["O", 0.6378, 0.7808, 0.9066], ["O", 0.8465, 0.6728, 0.6228], ["La", 0.6852, 0.9235, 0.867], ["La", 0.2958, 0.3806, 0.9276], ["O", 0.3234, 0.3213, 0.6713], ["O", 0.7185, 0.143, 0.7843], ["O", 0.3585, 0.0596, 0.6733], ["O", 0.2658, 0.5653, 0.9087], ["O", 0.9938, 0.9837, 0.625], ["O", 0.4366, 0.5089, 0.7938], ["La", 0.1602, 0.0707, 0.6695], ["O", 0.877, 0.5664, 0.8099], ["O", 0.9653, 0.4326, 0.9639], ["O", 0.8337, 0.6643, 0.9592], ["O", 0.013, 0.0411, 0.9638], ["Ga", 0.9978, 0.0128, 0.8304], ["O", 0.7192, 0.1561, 0.8482], ["La", 0.0849, 0.6013, 0.9344], ["O", 0.4984, 0.9367, 0.6946], ["Ga", 0.7409, 0.3704, 0.708], ["O", 0.165, 0.0608, 0.7169], ["O", 0.5371, 0.0324, 0.9605], ["O", 0.8525, 0.8327, 0.6757], ["Ga", 0.007, 0.6752, 0.6372], ["O", 0.5006, 0.5072, 0.6231], ["Ga", 0.8408, 0.8258, 0.6378], ["La", 0.8686, 0.3012, 0.8883], ["O", 0.6737, 0.8124, 0.6241], ["O", 0.3326, 0.1619, 0.958], ["Ga", 0.4983, 0.6676, 0.637], ["O", 0.9323, 0.7524, 0.7311], ["O", 0.5862, 0.2918, 0.8193], ["O", 0.4899, 0.6744, 0.6742], ["O", 0.021, 0.2488, 0.9134], ["Ga", 0.3446, 0.3375, 0.6339], ["La", 0.7565, 0.0277, 0.6775], ["La", 0.4458, 0.3362, 0.8591], ["O", 0.9972, 0.4587, 0.8534], ["Ga", 0.3318, 0.9141, 0.878], ["O", 0.4906, 0.5015, 0.9582], ["La", 0.3412, 0.7009, 0.7161], ["La", 0.6847, 0.6056, 0.9234], ["O", 0.8775, 0.8292, 0.8377], ["La", 0.2551, 0.5999, 0.8574], ["O", 0.8702, 0.5116, 0.9025], ["O", 0.7139, 0.2226, 0.6849], ["O", 0.9778, 0.1874, 0.6869], ["O", 0.7508, 0.5248, 0.6907]]}, "structure_after_r2scan": {"lattice_angstrom": [[9.567, 5.524, 0.0], [-9.567, 5.524, 0.0], [0.0, 0.0, 47.958]], "sites_fractional": [["Ga", 0.0029, 0.5002, 0.5859], ["Ga", 0.1678, 0.8343, 0.5836], ["Ga", 0.0022, 0.0014, 0.5867], ["Ga", 0.167, 0.3334, 0.584], ["Ga", 0.3343, 0.6672, 0.5844], ["Ga", 0.331, 0.1625, 0.5851], ["Ga", 0.5026, 0.5032, 0.5836], ["Ga", 0.6691, 0.837, 0.5847], ["Ga", 0.5034, 0.0001, 0.5864], ["Ga", 0.6678, 0.3318, 0.5787], ["Ga", 0.8354, 0.6679, 0.5836], ["Ga", 0.8374, 0.1679, 0.5906], ["N", 0.1674, 0.6658, 0.5712], ["N", 0.3368, 0.0006, 0.5716], ["N", 0.1656, 0.1651, 0.5713], ["N", 0.3357, 0.5009, 0.5708], ["N", 0.503, 0.8341, 0.5713], ["N", 0.501, 0.3342, 0.5716], ["N", 0.6691, 0.6685, 0.5714], ["N", 0.8354, 0.003, 0.5729], ["N", 0.6714, 0.1668, 0.5724], ["N", 0.8351, 0.5006, 0.5716], ["N", 0.0006, 0.8347, 0.571], ["N", 0.9995, 0.3336, 0.5724], ["Ga", 0.1669, 0.6664, 0.5309], ["Ga", 0.3342, 0.0001, 0.5312], ["Ga", 0.1656, 0.1658, 0.5311], ["Ga", 0.3329, 0.5002, 0.5307], ["Ga", 0.5004, 0.8334, 0.5311], ["Ga", 0.4985, 0.3332, 0.5303], ["Ga", 0.667, 0.6676, 0.5307], ["Ga", 0.8342, 0.0013, 0.5321], ["Ga", 0.6678, 0.1643, 0.5312], ["Ga", 0.8354, 0.5016, 0.5303], ["Ga", 0.0006, 0.8348, 0.5309], ["Ga", 0.9991, 0.3326, 0.5318], ["N", 0.0, 0.5, 0.5175], ["N", 0.1667, 0.8333, 0.5175], ["N", 0.0, 0.0, 0.5175], ["N", 0.1667, 0.3333, 0.5175], ["N", 0.3333, 0.6667, 0.5175], ["N", 0.3333, 0.1667, 0.5175], ["N", 0.5, 0.5, 0.5175], ["N", 0.6667, 0.8333, 0.5175], ["N", 0.5, 0.0, 0.5175], ["N", 0.6667, 0.3333, 0.5175], ["N", 0.8333, 0.6667, 0.5175], ["N", 0.8333, 0.1667, 0.5175], ["Ga", 0.0, 0.5, 0.4767], ["Ga", 0.1667, 0.8333, 0.4767], ["Ga", 0.0, 0.0, 0.4767], ["Ga", 0.1667, 0.3333, 0.4767], ["Ga", 0.3333, 0.6667, 0.4767], ["Ga", 0.3333, 0.1667, 0.4767], ["Ga", 0.5, 0.5, 0.4767], ["Ga", 0.6667, 0.8333, 0.4767], ["Ga", 0.5, 0.0, 0.4767], ["Ga", 0.6667, 0.3333, 0.4767], ["Ga", 0.8333, 0.6667, 0.4767], ["Ga", 0.8333, 0.1667, 0.4767], ["N", 0.1667, 0.6667, 0.4634], ["N", 0.3333, 1.0, 0.4634], ["N", 0.1667, 0.1667, 0.4634], ["N", 0.3333, 0.5, 0.4634], ["N", 0.5, 0.8333, 0.4634], ["N", 0.5, 0.3333, 0.4634], ["N", 0.6667, 0.6667, 0.4634], ["N", 0.8333, 1.0, 0.4634], ["N", 0.6667, 0.1667, 0.4634], ["N", 0.8333, 0.5, 0.4634], ["N", 0.0, 0.8333, 0.4634], ["N", 1.0, 0.3333, 0.4634], ["Ga", 0.1667, 0.6667, 0.4226], ["Ga", 0.3333, 1.0, 0.4226], ["Ga", 0.1667, 0.1667, 0.4226], ["Ga", 0.3333, 0.5, 0.4226], ["Ga", 0.5, 0.8333, 0.4226], ["Ga", 0.5, 0.3333, 0.4226], ["Ga", 0.6667, 0.6667, 0.4226], ["Ga", 0.8333, 1.0, 0.4226], ["Ga", 0.6667, 0.1667, 0.4226], ["Ga", 0.8333, 0.5, 0.4226], ["Ga", 0.0, 0.8333, 0.4226], ["Ga", 1.0, 0.3333, 0.4226], ["N", 0.0, 0.5, 0.4092], ["N", 0.1667, 0.8333, 0.4092], ["N", 0.0, 0.0, 0.4092], ["N", 0.1667, 0.3333, 0.4092], ["N", 0.3333, 0.6667, 0.4092], ["N", 0.3333, 0.1667, 0.4092], ["N", 0.5, 0.5, 0.4092], ["N", 0.6667, 0.8333, 0.4092], ["N", 0.5, 0.0, 0.4092], ["N", 0.6667, 0.3333, 0.4092], ["N", 0.8333, 0.6667, 0.4092], ["N", 0.8333, 0.1667, 0.4092], ["Ga", 0.0, 0.5, 0.3684], ["Ga", 0.1667, 0.8333, 0.3684], ["Ga", 0.0, 0.0, 0.3684], ["Ga", 0.1667, 0.3333, 0.3684], ["Ga", 0.3333, 0.6667, 0.3684], ["Ga", 0.3333, 0.1667, 0.3684], ["Ga", 0.5, 0.5, 0.3684], ["Ga", 0.6667, 0.8333, 0.3684], ["Ga", 0.5, 0.0, 0.3684], ["Ga", 0.6667, 0.3333, 0.3684], ["Ga", 0.8333, 0.6667, 0.3684], ["Ga", 0.8333, 0.1667, 0.3684], ["N", 0.1667, 0.6667, 0.3551], ["N", 0.3333, 1.0, 0.3551], ["N", 0.1667, 0.1667, 0.3551], ["N", 0.3333, 0.5, 0.3551], ["N", 0.5, 0.8333, 0.3551], ["N", 0.5, 0.3333, 0.3551], ["N", 0.6667, 0.6667, 0.3551], ["N", 0.8333, 1.0, 0.3551], ["N", 0.6667, 0.1667, 0.3551], ["N", 0.8333, 0.5, 0.3551], ["N", 0.0, 0.8333, 0.3551], ["N", 1.0, 0.3333, 0.3551], ["H", 0.3333, 1.0, 0.3338], ["H", 0.1667, 0.1667, 0.3338], ["H", 0.3333, 0.5, 0.3338], ["H", 0.5, 0.8333, 0.3338], ["H", 0.6667, 0.6667, 0.3338], ["H", 0.6667, 0.1667, 0.3338], ["H", 0.8333, 0.5, 0.3338], ["H", 0.0, 0.8333, 0.3338], ["H", 1.0, 0.3333, 0.3338], ["Ga", 0.9962, 0.4946, 0.999], ["Ga", 0.1608, 0.8258, 0.9991], ["Ga", 0.0008, 0.0004, 0.0001], ["Ga", 0.1691, 0.3329, 0.0076], ["Ga", 0.3261, 0.6655, 0.999], ["Ga", 0.3343, 0.1641, 0.9962], ["Ga", 0.5019, 0.5052, 0.9955], ["Ga", 0.6576, 0.8284, 0.9996], ["Ga", 0.4991, 0.9994, 0.9981], ["Ga", 0.6681, 0.337, 0.0064], ["Ga", 0.8319, 0.6686, 0.9964], ["Ga", 0.8323, 0.1667, 0.0071], ["N", 0.1589, 0.6603, 0.014], ["N", 0.3309, 0.9979, 0.012], ["N", 0.1712, 0.1666, 0.0137], ["N", 0.3355, 0.5014, 0.0131], ["N", 0.4937, 0.8326, 0.0135], ["N", 0.4981, 0.3339, 0.0117], ["N", 0.6648, 0.6653, 0.0126], ["N", 0.8304, 0.9983, 0.0135], ["N", 0.6666, 0.1686, 0.0147], ["N", 0.8345, 0.5029, 0.0135], ["N", 0.9967, 0.8326, 0.013], ["N", 0.0008, 0.331, 0.0151], ["Ga", 0.1663, 0.6668, 0.0538], ["Ga", 0.3324, 0.9992, 0.0527], ["Ga", 0.1677, 0.1645, 0.0545], ["Ga", 0.3367, 0.5033, 0.0541], ["Ga", 0.4989, 0.8333, 0.0536], ["Ga", 0.4971, 0.3337, 0.0534], ["Ga", 0.6669, 0.666, 0.0529], ["Ga", 0.8327, 0.9972, 0.0545], ["Ga", 0.6645, 0.1654, 0.0556], ["Ga", 0.8354, 0.5032, 0.0542], ["Ga", 0.9993, 0.832, 0.0533], ["Ga", 0.0004, 0.335, 0.0559], ["N", 0.0, 0.5, 0.0675], ["N", 0.1667, 0.8333, 0.0675], ["N", 0.0, 0.0, 0.0675], ["N", 0.1667, 0.3333, 0.0675], ["N", 0.3333, 0.6667, 0.0675], ["N", 0.3333, 0.1667, 0.0675], ["N", 0.5, 0.5, 0.0675], ["N", 0.6667, 0.8333, 0.0675], ["N", 0.5, 0.0, 0.0675], ["N", 0.6667, 0.3333, 0.0675], ["N", 0.8333, 0.6667, 0.0675], ["N", 0.8333, 0.1667, 0.0675], ["Ga", 0.0, 0.5, 0.1083], ["Ga", 0.1667, 0.8333, 0.1083], ["Ga", 0.0, 0.0, 0.1083], ["Ga", 0.1667, 0.3333, 0.1083], ["Ga", 0.3333, 0.6667, 0.1083], ["Ga", 0.3333, 0.1667, 0.1083], ["Ga", 0.5, 0.5, 0.1083], ["Ga", 0.6667, 0.8333, 0.1083], ["Ga", 0.5, 0.0, 0.1083], ["Ga", 0.6667, 0.3333, 0.1083], ["Ga", 0.8333, 0.6667, 0.1083], ["Ga", 0.8333, 0.1667, 0.1083], ["N", 0.1667, 0.6667, 0.1217], ["N", 0.3333, 1.0, 0.1217], ["N", 0.1667, 0.1667, 0.1217], ["N", 0.3333, 0.5, 0.1217], ["N", 0.5, 0.8333, 0.1217], ["N", 0.5, 0.3333, 0.1217], ["N", 0.6667, 0.6667, 0.1217], ["N", 0.8333, 1.0, 0.1217], ["N", 0.6667, 0.1667, 0.1217], ["N", 0.8333, 0.5, 0.1217], ["N", 0.0, 0.8333, 0.1217], ["N", 1.0, 0.3333, 0.1217], ["Ga", 0.1667, 0.6667, 0.1625], ["Ga", 0.3333, 1.0, 0.1625], ["Ga", 0.1667, 0.1667, 0.1625], ["Ga", 0.3333, 0.5, 0.1625], ["Ga", 0.5, 0.8333, 0.1625], ["Ga", 0.5, 0.3333, 0.1625], ["Ga", 0.6667, 0.6667, 0.1625], ["Ga", 0.8333, 1.0, 0.1625], ["Ga", 0.6667, 0.1667, 0.1625], ["Ga", 0.8333, 0.5, 0.1625], ["Ga", 0.0, 0.8333, 0.1625], ["Ga", 1.0, 0.3333, 0.1625], ["N", 0.0, 0.5, 0.1758], ["N", 0.1667, 0.8333, 0.1758], ["N", 0.0, 0.0, 0.1758], ["N", 0.1667, 0.3333, 0.1758], ["N", 0.3333, 0.6667, 0.1758], ["N", 0.3333, 0.1667, 0.1758], ["N", 0.5, 0.5, 0.1758], ["N", 0.6667, 0.8333, 0.1758], ["N", 0.5, 0.0, 0.1758], ["N", 0.6667, 0.3333, 0.1758], ["N", 0.8333, 0.6667, 0.1758], ["N", 0.8333, 0.1667, 0.1758], ["Ga", 0.0, 0.5, 0.2166], ["Ga", 0.1667, 0.8333, 0.2166], ["Ga", 0.0, 0.0, 0.2166], ["Ga", 0.1667, 0.3333, 0.2166], ["Ga", 0.3333, 0.6667, 0.2166], ["Ga", 0.3333, 0.1667, 0.2166], ["Ga", 0.5, 0.5, 0.2166], ["Ga", 0.6667, 0.8333, 0.2166], ["Ga", 0.5, 0.0, 0.2166], ["Ga", 0.6667, 0.3333, 0.2166], ["Ga", 0.8333, 0.6667, 0.2166], ["Ga", 0.8333, 0.1667, 0.2166], ["N", 0.1667, 0.6667, 0.23], ["N", 0.3333, 1.0, 0.23], ["N", 0.1667, 0.1667, 0.23], ["N", 0.3333, 0.5, 0.23], ["N", 0.5, 0.8333, 0.23], ["N", 0.5, 0.3333, 0.23], ["N", 0.6667, 0.6667, 0.23], ["N", 0.8333, 1.0, 0.23], ["N", 0.6667, 0.1667, 0.23], ["N", 0.8333, 0.5, 0.23], ["N", 0.0, 0.8333, 0.23], ["N", 1.0, 0.3333, 0.23], ["H", 0.3333, 1.0, 0.2512], ["H", 0.1667, 0.1667, 0.2512], ["H", 0.3333, 0.5, 0.2512], ["H", 0.5, 0.8333, 0.2512], ["H", 0.6667, 0.6667, 0.2512], ["H", 0.6667, 0.1667, 0.2512], ["H", 0.8333, 0.5, 0.2512], ["H", 0.0, 0.8333, 0.2512], ["H", 1.0, 0.3333, 0.2512], ["La", 0.8234, 0.0002, 0.9352], ["La", 0.6773, 0.6187, 0.8119], ["O", 0.8352, 0.3972, 0.7414], ["O", 0.1547, 0.489, 0.696], ["La", 0.9228, 0.6447, 0.8593], ["O", 0.1856, 0.3431, 0.6218], ["O", 0.1575, 0.8227, 0.6215], ["O", 0.1491, 0.7691, 0.8785], ["La", 0.4595, 0.7915, 0.9291], ["La", 0.0359, 0.3538, 0.6559], ["La", 0.523, 0.1638, 0.9256], ["O", 0.505, 0.3737, 0.9086], ["La", 0.9541, 0.9592, 0.751], ["Ga", 0.5429, 0.1204, 0.8347], ["Ga", 0.4886, 0.5096, 0.7597], ["O", 0.954, 0.1088, 0.8587], ["O", 0.3708, 0.3836, 0.7331], ["O", 0.6953, 0.0855, 0.9085], ["La", 0.3466, 0.8683, 0.6514], ["O", 0.0429, 0.7276, 0.6735], ["O", 0.179, 0.0932, 0.8255], ["O", 0.3476, 0.9446, 0.9179], ["O", 0.0878, 0.8821, 0.7815], ["O", 0.1506, 0.6076, 0.7457], ["Ga", 0.2447, 0.0187, 0.7982], ["O", 0.2372, 0.1767, 0.8979], ["O", 0.4352, 0.0925, 0.8669], ["O", 0.296, 0.647, 0.9623], ["O", 0.5134, 0.995, 0.6235], ["O", 0.7572, 0.9598, 0.7263], ["La", 0.1934, 0.3195, 0.803], ["O", 0.4409, 0.8249, 0.876], ["Ga", 0.8927, 0.7044, 0.6949], ["O", 0.5216, 0.6514, 0.7336], ["O", 0.6417, 0.4914, 0.7674], ["O", 0.9953, 0.5127, 0.6242], ["O", 0.8549, 0.1801, 0.6277], ["O", 0.271, 0.6969, 0.816], ["O", 0.4039, 0.0006, 0.8075], ["Ga", 0.5118, 0.1112, 0.6943], ["O", 0.2886, 0.4051, 0.8498], ["La", 0.512, 0.4911, 0.6945], ["Ga", 0.0568, 0.1226, 0.8892], ["Ga", 0.419, 0.8349, 0.7991], ["O", 0.463, 0.841, 0.7614], ["O", 0.9567, 0.9426, 0.9056], ["O", 0.3498, 0.6761, 0.6225], ["La", 0.9933, 0.6467, 0.7669], ["O", 0.3351, 0.1675, 0.7727], ["O", 0.6475, 0.8384, 0.9626], ["La", 0.1461, 0.971, 0.9328], ["La", 0.5794, 0.2508, 0.7697], ["O", 0.0448, 0.3923, 0.7872], ["O", 0.7239, 0.8358, 0.7783], ["Ga", 0.6163, 0.8326, 0.7482], ["O", 0.5865, 0.8874, 0.82], ["O", 0.1084, 0.2111, 0.7566], ["O", 0.5399, 0.2536, 0.7191], ["Ga", 0.2572, 0.1995, 0.7411], ["La", 0.0318, 0.361, 0.7362], ["Ga", 0.7377, 0.9983, 0.7964], ["La", 0.8627, 0.3449, 0.8141], ["O", 0.9277, 0.0757, 0.8018], ["O", 0.6593, 0.5464, 0.8583], ["O", 0.3305, 0.178, 0.6224], ["O", 0.1342, 0.7967, 0.9619], ["O", 0.6478, 0.7839, 0.9066], ["O", 0.8435, 0.6696, 0.6228], ["La", 0.6832, 0.9208, 0.8657], ["La", 0.2951, 0.3769, 0.9272], ["O", 0.3162, 0.3208, 0.6718], ["O", 0.7085, 0.1402, 0.7853], ["O", 0.3539, 0.0595, 0.6739], ["O", 0.2619, 0.5595, 0.9092], ["O", 0.9902, 0.9802, 0.6249], ["O", 0.4245, 0.5047, 0.7945], ["La", 0.1488, 0.0704, 0.6714], ["O", 0.8688, 0.5668, 0.8115], ["O", 0.9637, 0.4324, 0.9636], ["O", 0.8199, 0.6497, 0.9593], ["O", 0.0135, 0.033, 0.9632], ["Ga", 0.9847, 0.0038, 0.8305], ["O", 0.716, 0.1573, 0.8489], ["La", 0.0827, 0.6029, 0.9329], ["O", 0.4917, 0.9332, 0.6951], ["Ga", 0.7348, 0.3667, 0.7094], ["O", 0.156, 0.0537, 0.7181], ["O", 0.5458, 0.046, 0.9624], ["O", 0.8453, 0.8272, 0.6757], ["Ga", 0.0033, 0.6711, 0.6375], ["O", 0.4961, 0.5058, 0.6232], ["Ga", 0.8378, 0.8227, 0.6378], ["La", 0.874, 0.2957, 0.8884], ["O", 0.6714, 0.8107, 0.6242], ["O", 0.3343, 0.167, 0.9581], ["Ga", 0.4958, 0.6665, 0.6376], ["O", 0.923, 0.7485, 0.7313], ["O", 0.5794, 0.2904, 0.82], ["O", 0.49, 0.674, 0.6746], ["O", 0.0215, 0.2359, 0.9136], ["Ga", 0.3394, 0.3363, 0.6345], ["La", 0.7458, 0.0117, 0.6798], ["La", 0.4398, 0.326, 0.8604], ["O", 0.9949, 0.4593, 0.8542], ["Ga", 0.3321, 0.9091, 0.8794], ["O", 0.4853, 0.5026, 0.958], ["La", 0.328, 0.6939, 0.7168], ["La", 0.6889, 0.5952, 0.9202], ["O", 0.8586, 0.8232, 0.839], ["La", 0.2512, 0.5947, 0.8575], ["O", 0.8667, 0.5087, 0.9033], ["O", 0.7139, 0.2181, 0.6871], ["O", 0.976, 0.164, 0.6845], ["O", 0.7448, 0.5196, 0.6913]]}, "definitions": "The barrier for holes is the channel's valence edge less the insulator's, and that for electrons is the insulator's conduction edge less the channel's. By our own rule, the glass's valence edge passes over one filled level for every 20 anions, which in oxides usually puts it 0.2 to 0.7 eV under the highest, and with nitrogen can put it further. Its conduction edge passes over up to as many empty levels that are spread over fewer than ten atoms.", "run_times": ["r²SCAN and HSE06 on the channel's crystal (4 atoms): 11 s on 16 vCPUs (Intel Xeon).", "melt, quench and vibrations of the glass with PET-MAD, 6 runs (100 atoms): 925 to 2,149 s each on 4 vCPUs (AMD EPYC, Intel Xeon).", "r²SCAN relaxation of the glass in the DFT code, 6 runs (100 atoms): 144 to 600 s each on 16 vCPUs (AMD EPYC).", "levels of the glass in the DFT code, once with HSE06 and twice with dielectric-dependent PBE0, 6 runs (100 atoms): 343 to 1,923 s each on 16 vCPUs (AMD EPYC, Intel Xeon).", "melt and quench of the insulator on the channel with PET-MAD, 10 runs (282 atoms): 697 to 1,788 s each on 16 vCPUs (AMD EPYC, Intel Xeon).", "r²SCAN relaxation of the stack in the DFT code, 10 runs (372 atoms): 405 to 843 s each on 16 vCPUs (AMD EPYC, Intel Xeon)."]}